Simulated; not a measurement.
{"formula": "BaSrMgSi2O7", "space_group": "P2_1", "property": "point defect", "of": {"defect": "N on O's site", "site": ["O", "2a", 0.3492, 0.3333, 0.7404]}, "method": {"name": "HSE06 supercell at one k-point, with the atoms held where r²SCAN left them after a search in PBEsol, and corrected for its size", "program": "VASP 6.6.1, with our DFT code for the band gap and the permittivities, and pydefect 0.10.1 for the correction"}, "notes": ["Each charge's spin was chosen at a k-point that splits degenerate levels, and in PBEsol unless another came close there, so a higher one may be the true one. Only the nearest neighbours are listed, so longer bonds may be left out.", "The remaining notes are on the crystal's structure and ground state.", "The gap in r²SCAN is typically 20 to 30% too narrow, by our tests."], "caution": "Some of these results are doubtful; see the notes after them.", "structure": {"cell": {"a": 5.275, "b": 8.122, "c": 8.126, "beta": 90.91}, "sites": [["Ba", "2a", 0.0131, 0, 0.0881], ["Sr", "2a", 0.0042, 0.6662, 0.4162], ["Mg", "2a", 0.4979, 0.8335, 0.747], ["Si", "2a", 0.4446, 0.4708, 0.6016], ["Si", "2a", 0.4562, 0.1952, 0.8767], ["O", "2a", 0.2397, 0.6911, 0.1273], ["O", "2a", 0.2513, 0.9727, 0.4045], ["O", "2a", 0.2953, 0.4111, 0.4347], ["O", "2a", 0.3109, 0.0274, 0.8189], ["O", "2a", 0.3122, 0.642, 0.6613], ["O", "2a", 0.3357, 0.2551, 0.0503], ["O", "2a", 0.3492, 0.3333, 0.7404]], "relaxed_in": "r²SCAN", "starting_structure": "a calculated one from the Materials Project"}, "values": {"host_band_gap_eV": 6.3, "stable_charges": [1, 0, -1], "transition_levels": [{"charges": "+1/0", "above_valence_band_eV": 0.85, "below_conduction_band_eV": 5.45}, {"charges": "0/-1", "above_valence_band_eV": 2.48, "below_conduction_band_eV": 3.82}]}, "ground_state": {"method": "r²SCAN", "program": "our DFT code", "energy_above_hull_meV_per_atom": 1, "magnetic_order": "none"}, "notes_on_the_results": {"notes": ["Charges from +1 to −1 were calculated, in a supercell of 48 atoms whose images lie 9.6 Å apart. There, at one mean-value k-point, away from Γ, VASP relaxed twelve defect structures with PBEsol, and then, with r²SCAN, the best at each charge that the defect held. A relaxation stops, often at its first step in the second functional, once it is predicted to gain under 4 meV more in the first or 8 meV in the second, and that gain is counted. One that runs out of steps may have up to 50 meV left. The size correction (after Kumagai and Oba) uses a static permittivity of 7.1 to 8.4 by axis. Of three sites it is on the one that is lowest at a charge of −1, by 0.80 and 0.86 eV in PBEsol. Its other charges were started only there, and on another site its levels may differ. Of the seven sites that O has, only three were calculated.", "VASP then ran HSE06 on three of the defect's structures and on the perfect cell, with the atoms held. Those are the states that were stable in r²SCAN or might become so, and the hybrid hasn't tested any other charge. The valence-band top is the perfect cell's highest level, moved by r²SCAN's step from its k-point to the true top, and the gap of 6.3 eV is HSE06's by our DFT code.", "As the Fermi level rises through the gap, the defect's charge goes from +1 to 0, then −1. (+1/0) lies 0.85 eV above the valence-band top and 5.45 eV below the conduction-band bottom. (0/−1) lies 2.48 eV above the valence-band top and 3.82 eV below the conduction-band bottom.", "Counting from the valence-band top, the study from r²SCAN's energies, in the same gap, has (+1/0) at 1.05 eV; (0/−1) at 2.57 eV.", "At a charge of −1, it has 2 Si at 1.66 Å, where O had 2 Si at 1.67 Å. At a charge of 0, with one unpaired electron and 70% of the atoms' spin on one N, it has 2 Si at 1.72 Å, where O had 2 Si at 1.67 Å. At a charge of +1, with two unpaired electrons and 61% of the atoms' spin on one N, it has 2 Si at 1.74 Å, where O had 2 Si at 1.67 Å.", "At a charge of +1, HSE06 leaves a force of 0.7 eV/Å, net of any in the perfect cell, on an atom, so that state might gain up to some tenths of an eV by relaxing.", "HSE06 often makes so wide a gap too narrow, by a few tenths of an eV or, in the widest, by over 2 eV, so levels may lie further from one edge or both than is given, and one just inside the true gap may be missed."], "on_the_method": {"known_error": "Only two deep acceptors' levels were checked, which were 0.06 and 0.13 eV deeper than measured."}}, "run_times": {"this_property": ["Our DFT code, r²SCAN single point (24 atoms, 24 k-points): 21 s on 4 vCPUs (Intel Xeon).", "Our DFT code, HSE06 single point (24 atoms, 16 k-points): 82 s on 16 vCPUs (Intel Xeon).", "Our DFT code, r²SCAN single point with band energies (24 atoms, 54 k-points, bands at 4 k-points): 32 s on 4 vCPUs (Intel Xeon).", "Our DFT code, r²SCAN DFPT Γ-point phonons, permittivity and Born charges with their ground state (24 atoms, 24 k-points, further k-points of its own for the field's response): 59 s on 16 vCPUs (AMD EPYC).", "pydefect, finite-size charge corrections, 13 runs: 1 to 2 s each on 4 vCPUs, summing to 25 s.", "Its runs, timed or not, include those on the perfect crystal, and the semilocal search for the defect's structures."]}}